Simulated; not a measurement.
{"formula": "CdCr2S4", "space_group": "Fd-3m", "property": "the electronic and static permittivities, Born charges and optical vibrations at Γ", "method": {"name": "the dielectric response, starting from the crystal as relaxed in BLYP", "program": "our DFT code", "run_in": "BLYP", "as_run": ["Our DFT code calculated the response to a field and the vibrations at Γ by perturbation theory in BLYP, for the relaxed crystal, in its magnetic order. The k-mesh may be coarse for the vibrations. It wasn't refined further, since a small error in their forces would change the static permittivity by under 4%."], "by_quantity": ["birefringence: BLYP, of the electrons alone, at long wavelengths; in size", "refractive index: BLYP, of the electrons alone, at long wavelengths"], "in_general": "Perturbation theory gives the electronic permittivity and, except in most magnets, the Born charges. Where it can't take the ground state's functional, another stands in. Harmonic vibrations give the ions' part. Against measurements, r²SCAN's electronic permittivity was typically 5% off (HSE06's 2%), at worst 31% high or 66% low, and the top frequency 3%. Across 120 crystals, r²SCAN's static permittivity was typically 4% off below 20, and 21% above. Our DFT code gives the electrons' response and force constants. A repeat uses VASP. Our own scripts take slopes where runs give only forces or Berry phases, impose symmetry and sum rules, find the modes, and apply Gonze and Lee's formulas.", "caveats": ["In our tests r²SCAN's ε∞ was 7% above measurement in GaAs, but 29% in Cu₂O, whose band edge has d states."]}, "caution": "Some of these results are doubtful; see the notes after them.", "structure": {"origin_choice": 2, "cell": {"a": 10.503}, "sites": [["Cd", "8a", 0.125, 0.125, 0.125], ["Cr", "16d", 0.5, 0.5, 0.5], ["S", "32e", 0.266, 0.266, 0.266]], "relaxed_in": "BLYP", "starting_structure": "a measured one from the Crystallography Open Database"}, "values": {"electronic_permittivity": 10.0, "static_permittivity": 13.8, "refractive_index": 3.162, "birefringence": 0, "lowest_optical_vibration_at_Γ_in_cm⁻¹": 90, "highest_vibration_at_Γ_without_the_longitudinal_shift_in_cm⁻¹": 353, "highest_vibration_at_Γ_with_the_longitudinal_shift_in_cm⁻¹": 353}, "notes_on_the_results": {"notes": ["Our DFT code calculated the response to a field and the vibrations at Γ by perturbation theory in BLYP, for the relaxed crystal, in its magnetic order. The k-mesh may be coarse for the vibrations. It wasn't refined further, since a small error in their forces would change the static permittivity by under 4%.", "Electronic permittivity ε∞, with the ions held: 10.00. Well below the gap and above the vibrations, the mean gives a refractive index of 3.162. In BLYP, whose gaps are usually too narrow, the least direct gap is only 0.91 eV, so the index and the figures that follow from it may be too large. In our tests r²SCAN's ε∞ was 7% above measurement in GaAs, but 29% in Cu₂O, whose band edge has d states.", "Born charges in e, as means over directions: Cd +2.43, Cr +2.37 (principal values +1.52, +1.52 and +4.07), S −1.79.", "Static permittivity, with the ions free and the cell held: 13.8. Of the 3.82 that the ions add to the mean, 2.32 comes from the vibration at 274 cm⁻¹ (kinetic energy 52% S and 48% Cr), 0.68 from that at 97 cm⁻¹ (55% Cd, 24% Cr and 21% S) and 0.45 from that at 325 cm⁻¹ (66% S and 33% Cr). The polar vibrations' mean frequency, weighted by what each adds and taken over inverse squares, is 182 cm⁻¹.", "Optical vibrations at Γ, without the longitudinal shift, in cm⁻¹: 90 (×3), 97* (×3), 127 (×3), 193 (×2), 206 (×3), 225* (×3), 227 (×2), 248 (×3), 254 (×3), 260 (×2), 274* (×3), 281, 307 (×3), 325* (×3), 340, 353. Those marked * are infrared-active. The lowest one's kinetic energy is 93% Cd, and the highest one's 100% S. With the field that a long polar wave brings, the polar vibrations reach 338 cm⁻¹ at most, so the highest frequency is still the 353 of one that isn't polar."], "on_the_method": {"caveats": ["In BLYP, whose gaps are usually too narrow, the least direct gap is only 0.91 eV, so the index and the figures that follow from it may be too large."]}}, "run_times": {"this_calculation": ["Our DFT code, BLYP DFPT Γ-point phonons, permittivity and Born charges with their ground state (14 atoms, 5×5×5 k-mesh, 10×10×10 k-mesh for the field's response in a reduced basis, spin-polarised): 2.8 min on 16 vCPUs (AMD EPYC)."]}}